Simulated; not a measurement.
{"title": "F• breaking the Si–Ge back bond of (*Ge)₂(*GeF)SiF, from the Si side, on Si(100)-(2×1), with one F on each dimer atom", "sort": "a radical's attack on a back bond", "process": "chemical etching, by neutral molecules or atoms in a vacuum, with no ions, light or solvent", "equation": "(*Ge)₂(*GeF)SiF + F(g) → (*Ge)(*GeF)SiF₂ + *Ge•", "notation": "A star marks an atom that is bound to the rest of the solid, a dot a dangling bond, and (g) one molecule or atom in the gas.", "surface": "Si(100)-(2×1), with one F on each dimer atom. Ge took the place of three of the Si atoms that bind the reacting atom to the solid.", "molecules": ["F, fluorine atom"], "series": [{"series": "A radical breaks one of a surface atom's bonds (the etchant: F; the surface: Si(100)-(2×1), with one F on each dimer atom; the site: 1; the atom's end groups: F; the atom's bonds to the solid: 3; the atom that the radical attacks: the reacting one; the atom's replaced neighbours: 3 Ge; the kind of bond: one to the solid)", "what_changes": "the bond", "here": "to *Ge (a back bond)"}, {"series": "A radical breaks one of a surface atom's bonds (the etchant: F; the surface: Si(100)-(2×1), with one F on each dimer atom; the site: 1; the atom's end groups: F; the atom's bonds to the solid: 3; the atom that the radical attacks: the reacting one; the kind of bond: one to the solid)", "what_changes": "the atom's replaced neighbours, and where an atom has unlike bonds the one that breaks", "here": "3 Ge, bond to *Ge (a back bond)"}, {"series": "A radical breaks one of a surface atom's bonds (the etchant: F; the surface: Si(100)-(2×1), with one F on each dimer atom; the site: 1; the atom's end groups at first: F; the atom that the radical attacks: the reacting one; the atom's replaced neighbours: 3 Ge; the kind of bond: one to the solid; the earlier steps' gas: F₂)", "what_changes": "the number of earlier steps on that atom, and where an atom has unlike bonds the one that breaks", "here": "0, (*Ge)₂(*GeF)SiF, bond to *Ge (a back bond)"}, {"series": "A radical breaks one of a surface atom's bonds (the etchant: X; the surface: Si(100)-(2×1), with one X on each dimer atom; the site: 1; the bond: to *Ge (a back bond); the atom's end groups: X; the atom's bonds to the solid: 3; the atom that the radical attacks: the reacting one; the atom's replaced neighbours: 3 Ge)", "what_changes": "the halogen X", "here": "F"}], "method": {"slab": "The slab was cut from the bulk crystal, with 7 atomic layers and an H-capped back. The lowest 2 layers and their H are held. For this record DFT relaxed all but the 32 held atoms of the slab's 80 (Ge₃Si₅₃H₁₆F₈), in a periodic cell of 10.87 by 10.87 Å at 90° (1.18 nm²) that is 25 Å high.", "dft": "Plane-wave PAW DFT, with a cutoff of 570 eV (around which the plane waves fade out), a 2×2 mesh of k-points shifted from Γ by 0.5 and 0.5 of a step, Gaussian smearing of 0.01 eV and a dipole correction. Each gas is one molecule in a box, at the same cutoff. Structures were converged on r²SCAN+rVV10's own forces, to 0.03 eV/Å unless a doubt says otherwise, by our optimiser, in which a learned potential only chooses the next point. Each energy is then a single point with a search for lower electronic states, magnetic ones included. The values in HSE06-D3(BJ), rev-vdW-DF2 and RPBE are such single points on r²SCAN+rVV10's structures, and not those methods' own minima or saddles. RPBE has no dispersion term, so can put a state that dispersion binds, as it does a large adsorbed molecule, far too high.", "search": "Paths were searched with the potential PET-MAD (PET-MAD-S 1.6, learned from r²SCAN without spin), with D3(BJ) added. From 2 choices of reacting atoms it relaxed 114 poses with the bonds half made, tried to climb from 13 of them to saddles, and drove the bonds from 26 other starts, and found 33 paths, repeats included. The lowest paths, if any, were then tried in DFT. A lower path, or another reaction altogether, may exist. Any barrier between the gas and the path's start wasn't searched for in DFT. Beside those counts, a second search from 26 new starts, with another learned potential, offered DFT no further path. Paths that begin after some other reaction were refused. The lowest product was also sought by a second search, from new starts. Products with no other broken bond were also sought from every side of the bond. The searches for paths gave DFT none of this step. In a further try DFT led the etchant to the bond along 5 open lines, which PET-MAD had helped to choose. On a line, one of the etchant's atoms was held near points 0.2 Å apart while the rest relaxed roughly, and was then let go. Saddles were sought freely from the humps of any line that ended as asked. Of 5 starts, 3 gave the step's new bonds with no other change, and 2 took the etchant to another atom or bond. The path that is given came from that try.", "clusters": "A value “on a cluster” is the slab's in HSE06-D3(BJ), plus the named method's less HSE06-D3(BJ)'s on H15F2Ge3Si6, which is cut from each structure around the reacting atoms, with H on its 15 cut bonds. A gas is its own cluster. Those runs are the DFT code's, all-electron and scalar-relativistic, with the functionals in x2c-TZVPPall with added diffuse functions, and with no counterpoise correction. Whatever the cluster leaves out, such as most of a molecule's binding by dispersion, stays the hybrid's. As a test of the cut, the change from r²SCAN+rVV10 to HSE06-D3(BJ) in the reaction energy differs by 0.07 eV between cluster and slab, or 2% of that value.", "zero_point_terms": "They are harmonic, from the vibrations of 9 atoms at and around the reacting bonds, with all the others held.", "warnings": "The optimiser's points go through the program's interface for dynamics, which can warn of a trajectory's energy whenever the search jumps to an unrelated structure. A real change of electronic state at a given structure shows against its single point, and is then listed as a doubt."}, "known_errors": ["For five abstractions of H from silanes and germane by H or Br atoms in the gas, whose measured activation energies are 0.03 to 0.22 eV, r²SCAN+rVV10 and HSE06-D3(BJ) gave no barrier, and CCSD(T) on r²SCAN+rVV10's paths was 67% too low, so all missed our mark. The highest step of one atom's removal didn't predict the measured activation energies of eight whole etches of Si and SiO₂, and missed our mark. Three of those, all by halogens or their atoms, had a stage for which no path to a stable product was found, and the other five were off by 0.8 eV on average (about 80%).", "In a random 44 steps with a whole barrier, a harder search from another seed moved that by a mean 0.04 eV (3%), and lowered no highest saddle by over 0.05 eV, but in two it found only a barrier 0.3 or 0.5 eV (5 or 48%) higher. Of eight with a partial or stray path, it lowered one by 1.05 eV (75% of those barriers' mean). Of 11 with no barrier, it gave a saddle in one. ", "Energies are electronic ones, extrapolated to no smearing, with no zero-point, thermal or entropy terms and no spin–orbit coupling. They hold for this slab and coverage, and the slab's size wasn't varied for this case."], "doubts": ["Semilocal DFT spreads an unpaired electron too widely, which usually lowers a radical's barriers, and can remove them.", "Some of these results are doubtful; see the notes after them."], "reacting_bonds": {"mechanism_searched": "The radical binds to the reacting Si atom, and the bond parts. An attack on the bond's other atom is another step.", "site_and_mechanism": "directly", "bonds_to_form": ["Si49–F81"], "bonds_to_break": ["Si49–Ge48"]}, "outcome": "No barrier was found along this path. DFT followed it to the reacted state. It starts 0.18 eV below the reactants apart, with the gas's nearest atom 3.1 Å from one of the surface's. The etchant was led in along one line, and was let go 2.3 Å from the atom at which it was aimed. From any point to a later one the energy rose by no more than 0.01 eV. On that line the radical first bound to the bond's other atom, and was led on from there. Along another line, on which it was led straight to its own atom, the bond also parted with no barrier. A free etchant may well be drawn to another atom first.", "values": [{"quantity": "barrier from the path's start to its end", "definition": "No saddle was found, in r²SCAN+rVV10. The other methods didn't test that.", "eV": {"r²SCAN+rVV10": 0.0}}, {"quantity": "reaction energy", "definition": "The energy of the path's end less that of the reactants apart. It's negative where the step releases energy. The product is the minimum in which this path ends, and may not be the lowest.", "eV": {"r²SCAN+rVV10": -3.92, "HSE06-D3(BJ)": -3.63, "rev-vdW-DF2": -4.08, "RPBE": -3.57, "ωB97M-V on a cluster": -3.81}, "agreement": "The slab's 3 methods with dispersion agree on the sign, and span 0.45 eV, or 11% of r²SCAN+rVV10's value. RPBE, without dispersion, has the same sign as r²SCAN+rVV10.", "zero_point_term_to_add_eV": {"r²SCAN+rVV10": 0.06}}], "notes": ["A separate search over sites and conformers found no product of this equation alone that lies more than 0.05 eV below this path's.", "RPBE's values are less sure, since the program warned of the path's end (changed spin)."], "states": {"about": "All of these are r²SCAN+rVV10's, unless a key names another method. An atom's number is its place in the cell, and a bonded neighbour is any atom within about 1.3 times the sum of the covalent radii, which at a saddle can be a mere contact. Energies count from the surface before the step, with any arriving gas far away. Bader's charges are left out where their basins were doubtful, and on a slab with covalent bonds between like atoms, where their signs can mislead. Löwdin's are on another scale, and are too positive by the electrons that their orbitals miss, as their mean shows. Atoms' moments are Hirshfeld's. A slab's gap and edges are those of the whole thin slab at its k-points, surface states and underside included, so they aren't the material's own. Those points omit Γ, so they can overstate even the slab's gap, and serve only to compare states. The dipole is the whole cell's, and is positive where its positive end is on top.", "in_order": [{"state": "the surface before the step", "is": "a minimum", "lengths_Å": {"Si49–Ge48": 2.38}, "bonded_neighbours_Å": {"Ge48": "Si49 2.38, Si56 2.38, Si33 2.40, Si36 2.41", "Si49": "F73 1.60, Ge48 2.38, Ge41 2.38, Ge52 2.46"}, "loewdin_charges_e": {"Ge48": -0.17, "Si49": 0.78, "mean of all atoms": 0.04}, "gap_eV": {"r²SCAN+rVV10": 1.44, "HSE06-D3(BJ)": 1.88}, "band_edges_from_the_vacuum_eV": {"r²SCAN+rVV10": {"highest_filled": -6.8, "lowest_empty": -5.36}, "HSE06-D3(BJ)": {"highest_filled": -7.17, "lowest_empty": -5.29}}, "dipole_e_Å": -1.08}, {"state": "the arriving gas", "is": "an atom of F", "bonded_neighbours_Å": {"F81": "none"}, "loewdin_charges_e": {"F81": 0.0, "mean of all atoms": 0.0}, "moments_muB": {"molecule": 1.0, "F81": 1.0}}, {"state": "the path's start", "is": "no minimum, but the outer end of the line along which the etchant was led", "energy_eV": -0.18, "lengths_Å": {"Si49–F81": 4.43, "Si49–Ge48": 2.38}}, {"state": "the path's end", "is": "a minimum", "energy_eV": -3.92, "lengths_Å": {"Si49–F81": 1.59, "Si49–Ge48": 3.27}, "bonded_neighbours_Å": {"Ge48": "Si36 2.37, Si56 2.38, Si33 2.38", "Si49": "F81 1.59, F73 1.60, Ge41 2.42, Ge52 2.43", "F81": "Si49 1.59"}, "loewdin_charges_e": {"Ge48": -0.1, "Si49": 1.23, "F81": -0.45, "mean of all atoms": 0.04}, "moments_muB": {"cell": 1.0, "Ge48": 0.44}, "gap_eV": {"r²SCAN+rVV10": 0.53, "HSE06-D3(BJ)": 0.88}, "dipole_e_Å": -1.1}]}, "structures": {"about": "Positions in Å of the reacting groups and the atoms that hold them, with the vacuum along +z. The minima and saddles are r²SCAN+rVV10's. The slab is periodic in its plane, so two bonded atoms may be printed a cell apart.", "the path's start": "Si33 -0.01 5.45 12.45; Si36 2.72 2.70 12.26; Ge41 4.14 6.77 13.77; Ge48 1.39 4.02 13.77; Si49 3.20 4.95 15.00; Ge52 4.94 3.22 14.94; Si56 0.48 2.17 14.98; F73 2.83 5.35 16.49; F81 0.48 5.27 18.48", "the path's end": "Si33 -0.03 5.46 12.43; Si36 2.74 2.71 12.24; Ge41 4.12 6.73 13.84; Ge48 1.37 4.00 13.68; Si49 3.77 5.10 15.60; Ge52 5.02 3.10 14.98; Si56 0.50 2.20 14.98; F73 4.76 5.63 16.74; F81 2.37 5.00 16.35"}, "notes_on_the_results": {"doubts": ["The program warned of the electronic state or energy of the path's end (changed spin)."]}, "run_times": ["r²SCAN+rVV10 relaxation, with the learned potential PET-MAD choosing the steps, 6 runs (80 to 81 atoms): 29 to 1,350 s each on 16 vCPUs (AMD EPYC, Intel Xeon).", "r²SCAN+rVV10 single point, with a search for lower electronic states, 8 runs (80 to 81 atoms): 52 to 1,169 s each on 16 vCPUs (AMD EPYC, Intel Xeon, Intel Xeon 6975P-C).", "search for the step's paths with the learned potential PET-MAD and D3(BJ), 2 runs (81 atoms): 313 to 2,039 s each on 16 vCPUs (Intel Xeon).", "starts for a second search with the learned potential PET-MAD and D3(BJ), 2 runs (81 atoms): 98 to 110 s each on 8 vCPUs (AMD EPYC, Intel Xeon).", "searches for saddles and their ends with a learned potential, and not DFT, 2 runs (81 atoms): 47 to 92 s each on one shared H100.", "r²SCAN+rVV10 relaxation of a molecule in the DFT code, with the learned potential PET-MAD choosing the steps (1 atoms): 19 s on 8 vCPUs (AMD EPYC).", "r²SCAN+rVV10 single point of a molecule in the DFT code, with a search for lower electronic states (1 atoms): 22 s on 8 vCPUs (AMD EPYC).", "r²SCAN+rVV10 search for saddles and their ends in the DFT code, with the learned potential PET-MAD choosing the steps, 2 runs (81 atoms): 13,253 to 21,929 s each on 16 vCPUs (Intel Xeon).", "search for the lowest product with the learned potential PET-MAD and D3(BJ), 2 runs (81 atoms): 165 to 192 s each on 16 vCPUs (AMD EPYC, Intel Xeon).", "single points on a second search's paths with the learned potential PET-MAD and D3(BJ) (81 atoms): 29 s on 4 vCPUs (Intel Xeon).", "rev-vdW-DF2 single point of a molecule in the DFT code, with a search for lower electronic states (1 atoms): 17 s on 8 vCPUs (AMD EPYC).", "RPBE single point of a molecule in the DFT code, with a search for lower electronic states (1 atoms): 8 s on 8 vCPUs (AMD EPYC).", "HSE06-D3(BJ) single point of a molecule in the DFT code, with a search for lower electronic states (1 atoms): 10 s on 8 vCPUs (AMD EPYC).", "rev-vdW-DF2 single point, with a search for lower electronic states, 3 runs (80 to 81 atoms): 92 to 202 s each on 16 vCPUs (AMD EPYC, Intel Xeon).", "RPBE single point, with a search for lower electronic states, 3 runs (80 to 81 atoms): 36 to 228 s each on 16 vCPUs (AMD EPYC, Intel Xeon).", "HSE06-D3(BJ) single point, with a search for lower electronic states (80 atoms): 26 s on one H200.", "HSE06-D3(BJ) single point, with a search for lower electronic states, 2 runs (81 atoms): 20 to 25 s each on one H100.", "r²SCAN+rVV10 force constants by finite differences in the DFT code, 4 runs (80 to 81 atoms): 292 to 1,511 s each on 16 vCPUs (AMD EPYC, Intel Xeon).", "r²SCAN+rVV10 force constants by finite differences in the DFT code (1 atoms): 24 s on 8 vCPUs (AMD EPYC).", "search for open lines to the bond with the learned potential PET-MAD and D3(BJ) (81 atoms): 487 s on 16 vCPUs (AMD EPYC).", "r²SCAN+rVV10 search for a direct attack in the DFT code, with the learned potential PET-MAD choosing the steps, 5 runs (81 atoms): 1,457 to 3,945 s each on 16 vCPUs (AMD EPYC, Intel Xeon).", "first guesses at the step's saddles with the learned potential PET-MAD and D3(BJ) (81 atoms): 119 s on 16 vCPUs (AMD EPYC).", "relaxations with a learned potential, and not DFT (81 atoms): 9 s on one shared H100.", "checks of the proposed structures with the learned potential PET-MAD and D3(BJ) (81 atoms): 15 s on 8 vCPUs (AMD EPYC).", "search for an intact product with the learned potential PET-MAD and D3(BJ) (81 atoms): 412 s on 16 vCPUs (AMD EPYC).", "single points of a molecule or a capped cluster in HSE06-D3(BJ), ωB97M-V, r²SCAN+rVV10, in a triple-zeta basis, in the DFT code, 3 runs (1 to 26 atoms): 3 to 59 s each on 8 vCPUs (AMD EPYC)."]}